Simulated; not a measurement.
{"formula": "K3ReH8", "space_group": "I-42m", "property": "relaxed structure and formation energy", "method": {"name": "r²SCAN", "program": "dft", "known_error": "On compounds other than oxides and halides in our tests, it missed measured formation enthalpies by 0.06 eV per atom and volumes by 1.6% on average. Its competing phases and elements may have used any of our builds. Put on one zero, their energies agreed within 0.13 meV per atom in nine of ten, but about one magnetic run in fifty ended in another state."}, "notes": ["A learned potential took the relaxation's first steps, and DFT finished it. No distortion of lower symmetry was looked for, except any that an order of spins or orbitals brings, so the crystal may be unstable against one.", "The values with spin–orbit coupling rest on a further run, with no atom moved. All the others leave it out.", "The hull is built from a list of measured and predicted phases of these elements, in the same method. Most of those were relaxed by a learned potential and then loosely by DFT, which in a few left the potential's cell as it was.", "In our tests the cohesive energies of 22 transition metals missed by 0.4 eV per atom on average, and a compound carries its elements' errors in proportion.", "The formation energy leaves out zero-point energy, which matters with so much hydrogen.", "A label such as K1 counts that element's sites, in the structure's order.", "The formation energy is relative to bcc K, hcp Re and H₂ molecules.", "Our list of phases has no other structure of this formula, so none was compared.", "The gap in r²SCAN is typically 20 to 30% too narrow, by our tests."], "structure": {"cell": {"a": 6.265, "c": 7.991}, "sites": [["K", "2a", 0, 0, 0], ["K", "4d", 0, 0.5, 0.25], ["Re", "2b", 0, 0, 0.5], ["H", "8i", 0.1093, 0.1093, 0.3256], ["H", "8i", 0.19, 0.19, 0.5542]], "relaxed_in": "r²SCAN", "before_relaxation": {"source": "a calculated one from the Alexandria database", "space_group": "I-42m", "cell": {"a": 6.258, "c": 7.937}, "sites": [["K", "2a", 0, 0, 0], ["K", "4d", 0, 0.5, 0.25], ["Re", "2b", 0, 0, 0.5], ["H", "8i", 0.1106, 0.1106, 0.3235], ["H", "8i", 0.1914, 0.1914, 0.5546]]}}, "values": {"formation_energy_eV_per_atom": -0.326, "energy_above_hull_meV_per_atom": 0, "cohesive_energy_eV_per_atom": 2.72, "band_gap_eV": 2.75, "gap_is_direct": false, "least_direct_gap_eV": 2.87, "density_g_per_cm3": 3.3, "volume_Å3_per_atom": 13.07, "magnetic_order": "none", "formation_energy_with_spin_orbit_eV_per_atom": -0.319, "band_gap_with_spin_orbit_eV": 2.73, "least_direct_gap_with_spin_orbit_eV": 2.88, "dimensions_of_bonding": 3, "is_polar": false, "nearest_neighbours_Å": {"Re–H": 1.7, "K–H": 2.61}, "neighbours": {"K1": "8 H at 2.78 Å", "K2": "8 H (4 at 2.61 and 4 at 2.76 Å)", "Re": "8 H (4 at 1.70 and 4 at 1.74 Å) [ReH₈ triangular dodecahedron]", "H1": "1 Re at 1.70 Å and 3 K (2 at 2.61 and 1 at 2.78 Å)", "H2": "1 Re at 1.74 Å and 3 K (2 at 2.76 and 1 at 2.78 Å)"}, "shortest_distances_of_other_pairs_Å": {"K–K": 3.72, "K–Re": 3.72}, "lowest_mixture_of_other_formulas": [{"formula": "K2ReH9", "space_group": "P-62m", "share_of_atoms": 0.714, "formation_energy_eV_per_atom": -0.326, "structure_is_from": "the Materials Project"}, {"formula": "KH", "space_group": "Fm-3m", "share_of_atoms": 0.262, "formation_energy_eV_per_atom": -0.292, "structure_is_from": "the Materials Project"}, {"formula": "Re", "share_of_atoms": 0.024}], "energy_above_that_mixture_meV_per_atom": -17}, "notes_on_the_results": {"notes": ["The relaxed crystal is itself among the listed phases, one from Alexandria.", "No moments survive from a start with parallel spins.", "The band gap is indirect, from the zone-boundary point k = (0.5, 0.5, 0.5) to the zone-boundary point k = (0, 0, 1). The least direct gap lies at the zone-boundary point k = (0.5, 0.5, 0). Here k is in the reciprocal axes of the conventional cell."]}, "run_times": {"relaxation_and_ground_state": ["The learned potential PET-MAD, first guess at the structure, which DFT may not use (12 atoms): 14 s on 4 vCPUs (AMD EPYC).", "r²SCAN single point, 3 runs (12 atoms): from 5 s (75 k-points) to 8 s (7×7×7 k-mesh) on 4 vCPUs (AMD EPYC), summing to 21 s.", "r²SCAN relaxation (12 atoms, 75 k-points, 6 steps): 9 s on 4 vCPUs (AMD EPYC).", "r²SCAN single point with band energies, 3 runs (12 atoms, 75 k-points): from 6 s (bands at 15 k-points) to 12 s (bands at 61 k-points) on 4 vCPUs (AMD EPYC), summing to 25 s.", "r²SCAN+SOC single point with band energies (12 atoms, 75 k-points, bands at 10 k-points): 6 s on 16 vCPUs (AMD EPYC).", "Together these used 6.2 vCPU-minutes."]}}